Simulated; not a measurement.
{"formula": "CsLaW2O8", "space_group": "C2/c", "property": "electric field gradients and quadrupole couplings", "method": {"name": "r²SCAN", "program": "dft", "known_error": "In our tests on 74 crystals, 83 quadrupole couplings of various elements lay typically 10% from the measured ones, and within 25% four times in five, though small ones can be far off."}, "notes": ["The gradients are for atoms at rest. Vzz is the tensor's principal value of largest size. A coupling is the size of eQVzz/h, for the isotope's tabulated quadrupole moment Q (Stone, IAEA, INDC(NDS)-0833, 2021). A site's number counts its element's sites in the structure's order.", "Spin–orbit coupling is left out, which can move the gradients at and beside W. In our tests it moved some heavy elements' by next to nothing, and Bi's in Bi₂Se₃ by over half.", "We haven't compared a gradient at W with measurement, so the known error doesn't cover it.", "The remaining notes are on the crystal's structure and ground state.", "In a wide-gap oxide of Ti, V, Nb, Ta, Mo or W, the gap in r²SCAN is typically 0 to 15% below the measured edge of absorption, by our tests."], "structure": {"cell": {"a": 10.974, "b": 10.924, "c": 7.762, "beta": 130.3}, "sites": [["Cs", "4e", 0, 0.1952, 0.25], ["La", "4e", 0, 0.7738, 0.25], ["W", "8f", 0.1884, 0.4978, 0.7272], ["O", "8f", 0.0244, 0.3968, 0.9745], ["O", "8f", 0.1396, 0.0733, 0.7022], ["O", "8f", 0.1827, 0.4348, 0.4291], ["O", "8f", 0.2343, 0.1539, 0.143]], "relaxed_in": "r²SCAN", "starting_structure": "a calculated one from the Materials Project"}, "values": {"sites": {"Cs": {"Vzz_1e21_V_per_m2": 4.97, "asymmetry": 0.62, "isotope": "133Cs", "quadrupole_coupling_size_MHz": 0.412, "highest_NQR_line_MHz": 0.085}, "La": {"Vzz_1e21_V_per_m2": -8.39, "asymmetry": 0.71, "Vzz_axis": "along b", "isotope": "139La", "quadrupole_coupling_size_MHz": 41.8, "highest_NQR_line_MHz": 8.47}, "W": {"Vzz_1e21_V_per_m2": 33.0, "asymmetry": 0.62}, "O1": {"Vzz_1e21_V_per_m2": -2.56, "asymmetry": 0.71, "isotope": "17O", "quadrupole_coupling_size_MHz": 1.59, "highest_NQR_line_MHz": 0.44}, "O2": {"Vzz_1e21_V_per_m2": -2.2, "asymmetry": 0.19, "isotope": "17O", "quadrupole_coupling_size_MHz": 1.36, "highest_NQR_line_MHz": 0.406}, "O3": {"Vzz_1e21_V_per_m2": 2.68, "asymmetry": 0.35, "isotope": "17O", "quadrupole_coupling_size_MHz": 1.66, "highest_NQR_line_MHz": 0.486}, "O4": {"Vzz_1e21_V_per_m2": -2.73, "asymmetry": 0.69, "isotope": "17O", "quadrupole_coupling_size_MHz": 1.69, "highest_NQR_line_MHz": 0.471}}}, "ground_state": {"method": "r²SCAN", "program": "dft", "energy_above_hull_meV_per_atom": 0, "magnetic_order": "none"}, "run_times": {"this_property": ["r²SCAN single point with electric field gradients (24 atoms, 5×5×5 k-mesh): 19 s on 16 vCPUs (Intel Xeon)."]}}